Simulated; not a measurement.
{"fragment": "CCHCH2CHCCHCHCO", "formula": "C8H6O", "face": "Pt(111)", "about": "Part of a network of reactions for the thermal atomic layer deposition of Pt on itself. The slab was cut from the crystal at rev-vdW-DF2's lattice (a = 3.954 Å), and is 6.8 Å thick, with its lowest 50% of atoms held. In rev-vdW-DF2's tests of this slab with Cl, CO and an adatom, a finer k-mesh than the energies' moved an energy of adsorption by up to 0.02 eV (1.5%), a wider cell (where the site was the same) by 0.03 eV (1.7%), and more held layers by 0.04 eV (2.7%), where the percentages are of those energies' mean size.", "method": "Plane-wave PAW DFT. rev-vdW-DF2 made the structures and vibrations, from starts that learned potentials proposed, and r²SCAN+rVV10, optB88-vdW and RPBE are single points on those structures. optB88-vdW is close kin to rev-vdW-DF2, so their agreement shows little, and RPBE has no dispersion, so it binds large fragments too weakly. A star marks what is adsorbed. Each fragment is alone in its cell on a clean face, where a film that grows is crowded and rough. Energies are electronic, with no zero-point energy unless they say so. The slab is Pt76, with its lowest 38 atoms held, in a cell of 1.29 nm² by 25 Å, with a dipole correction. Its k-mesh is 2×2 shifted for structures and 3×3 shifted for energies, which are extrapolated from a Gaussian smearing of 0.2 eV. Each energy had a search for lower electronic states. rev-vdW-DF2's also tested for a magnet, and the other methods have spin only where it found one. Free molecules and solids were relaxed in rev-vdW-DF2 too, in cells and meshes of their own, and each method has one cutoff for them and the slab. Atoms count as bonded within 1.22 times the sum of their covalent radii plus 0.1 Å, and hollows of different stacking aren't told apart. Wavenumbers are with the slab held still, so by the reduced mass the stretch of a bond to one of its atoms is too low, by up to about half where that atom is much the lighter.", "search": "The learned potential PET-MAD relaxed 112 starts, which were made by docking it at random sites. It then tried 96 changes to the lowest. Another learned potential relaxed 144 more starts. DFT relaxed 6 of the proposed structures. Its state came from none of those searches' starts, but from a second search or a saddle's descent.", "known_errors": ["Against 9 binding energies of H, O and small molecules on Ru, Rh and Ir, derived from measurements, the mean absolute error was 0.33 eV (29% of the mean size) in rev-vdW-DF2, 0.49 (43%) in r²SCAN+rVV10, 0.33 (29%) in optB88-vdW and 0.29 (25%) in RPBE. In rev-vdW-DF2, all of them were too strong. RPBE's error is mostly that of NH₃ and two alkanes, which it binds too weakly or not at all. In rev-vdW-DF2, 7 differences between them of over 0.2 eV (0.61 on average) were 25% off, and 100% had the right sign. So rev-vdW-DF2 missed our pass mark (0.2 eV and 25%, with differences under 50% off and 85% right in sign). Trends between faces are barely tested. No measured case had a halogen, a precursor or a large ligand, or was on Mo or a compound.", "A random 75 early fragments were searched again, about three times as hard and from another seed. In rev-vdW-DF2 that found a state over 0.1 eV lower (3% of a mean formation energy) in 6 of them, by at most 0.8 eV. The larger ones among them had had about 50 to 65 starts on PET-MAD, where later ones have 112."], "first_starts_that_became_something_else_on_PET-MAD": {"cyclo[C(CHCHCO)CCHCH2CH]*": 2, "[O][C]1[CH][CH][C]2[CH][CH2][CH][C]12*": 1, "cyclo[C(CHCH2CHC)CHCHCO]*": 1, "CHCCH2CHCCHCHCO*": 1}, "formation_energy_eV": {"reaction": "8 CH4(g) + H2O(g) → CCHCH2CHCCHCHCO* + 14 H2(g)", "rev-vdW-DF2": 7.71, "r²SCAN+rVV10": 8.29, "optB88-vdW": 7.9, "RPBE": 10.94, "range": "3.23 eV, 37% of their mean size (0.58 eV without RPBE)", "signs": "agree"}, "in_rev-vdW-DF2": {"bonded": "C to 3 Pt; C to 1 Pt (×5); C to 2 Pt", "bonds_to_the_slab_Å": {"C1–Pt(s)": [1.96, 2.0, 2.12], "C2–Pt(s)": [2.19], "C7–Pt(s)": [2.11], "C9–Pt(s)": [2.03, 2.25], "C10–Pt(s)": [2.16], "C12–Pt(s)": [2.1], "C14–Pt(s)": [2.02]}, "own_bonds_Å": {"C1–C2": 1.41, "C2–C4": 1.51, "C4–C7": 1.53, "C7–C9": 1.47, "C9–C10": 1.43, "C10–C12": 1.5, "C12–C14": 1.51, "C14–O15": 1.2}, "bader_charge_e": -0.26, "bader_charges_e": {"C1": -0.24, "C2": -0.03, "C4": 0.06, "C7": -0.03, "C9": -0.14, "C10": -0.04, "C12": -0.03, "C14": 0.94, "O15": -1.06}, "work_function_eV": {"clean": 5.95, "with_it": 5.1}, "d_band_centre_of_the_bonded_atoms_when_clean_eV": -2.18, "largest_move_of_a_slab_atom_Å": 0.22, "wavenumbers_cm-1": "76 159 214 220 263 298 340 365 387 429 444 452 478 487 553 596 608 656 740 834 843 855 889 919 962 968 984 1008 1104 1152 1160 1181 1189 1255 1314 1364 1372 1405 1727 2854 2939 2952 2971 2973 3030", "poses_and_their_eV_above_it_on_the_structures_mesh": [["C to 3 Pt; C to 1 Pt (×5); C to 2 Pt", 0.0], ["C to 3 Pt; C to 1 Pt (×5); C to 2 Pt", 0.23], ["C to 3 Pt; C to 1 Pt (×5); C to 2 Pt", 0.29], ["C to 3 Pt; C to 1 Pt (×5); C to 2 Pt", 0.52], ["C to 3 Pt; C to 1 Pt (×3); C to 2 Pt; O to 1 Pt", 0.78]], "structure_Å": "C1 0.00 0.00 1.16; C2 -0.52 0.92 2.10; H3 -1.43 0.63 2.64; C4 0.33 1.96 2.79; H5 0.63 1.55 3.78; H6 -0.30 2.84 3.00; C7 1.60 2.41 2.06; H8 2.11 3.20 2.63; C9 2.50 1.34 1.63; C10 3.86 1.21 2.06; H11 4.22 1.95 2.79; C12 4.61 -0.09 2.00; H13 4.30 -0.84 2.75; C14 6.08 0.22 2.05; O15 6.84 0.17 2.98; Pt(s) -0.65 -1.54 0.12; Pt(s) -1.03 1.48 0.05; Pt(s) 1.74 0.14 0.18; Pt(s) 1.29 3.10 0.09; Pt(s) 3.99 1.97 0.05; Pt(s) 4.30 -0.93 0.10; Pt(s) 6.54 0.78 0.17"}, "run_times": ["a search for a fragment's poses with the learned potential PET-MAD (91 atoms): 767 s on 16 vCPUs (AMD EPYC).", "relaxations with a learned potential, and not DFT (91 atoms): 13 s on one shared H100.", "rev-vdW-DF2 relaxation of a slab, 7 runs (76 to 91 atoms): 85 to 465 s each on 16 vCPUs (AMD EPYC, Intel Xeon).", "rev-vdW-DF2 single point on a slab, with a search for lower electronic states, 3 runs (76 to 91 atoms): 26 to 627 s each on 16 vCPUs (AMD EPYC).", "r²SCAN+rVV10 single point on a slab, with a search for lower electronic states, 2 runs (76 to 91 atoms): 201 to 258 s each on 16 vCPUs (AMD EPYC).", "optB88-vdW single point on a slab, with a search for lower electronic states, 2 runs (76 to 91 atoms): 106 to 254 s each on 16 vCPUs (AMD EPYC, Intel Xeon).", "RPBE single point on a slab, with a search for lower electronic states, 2 runs (76 to 91 atoms): 88 to 99 s each on 16 vCPUs (Intel Xeon).", "rev-vdW-DF2 force constants of an adsorbate by finite differences in the DFT code, 3 runs (91 atoms): 660 to 2,577 s each on 16 vCPUs (AMD EPYC, Intel Xeon)."]}